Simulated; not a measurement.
{"formula": "Ta3Al3C", "space_group": "Fd-3m", "property": "Raman spectrum", "method": {"name": "harmonic modes at Γ, from force constants by perturbation theory in r²SCAN", "program": "The DFT code, with our own scripts for the modes and their symmetries", "known_error": "In our tests on 8 metals, half of 23 measured Raman lines were met within 2.1%, but three were 13 to 15% off."}, "notes": ["The lines' areas aren't calculated.", "The k-points can move a metal's low modes far: in our tests a denser mesh raised one by half in one metal, and made a large imaginary one real in another.", "The values leave out spin–orbit coupling."], "caution": "Some of these results are doubtful; see the notes after them.", "structure": {"origin_choice": 2, "cell": {"a": 11.737}, "sites": [["Ta", "48f", 0.4351, 0.125, 0.125], ["Al", "16c", 0, 0, 0], ["Al", "32e", 0.2123, 0.2123, 0.2123], ["C", "16d", 0.5, 0.5, 0.5]], "relaxed_in": "r²SCAN", "starting_structure": "a calculated one from the Alexandria database"}, "values": {"lines_allowed_by_symmetry": 9, "strongest_line_cm-1": null, "strongest_line_percent_of_area": null, "strongest_line_efficiency_1e-9_per_cm_per_sr": null, "total_efficiency_1e-9_per_cm_per_sr": null, "lines": [{"frequency_cm-1": 110, "symmetry": "T2g", "kinetic_energy_and_motion": "Ta 98%"}, {"frequency_cm-1": 122, "symmetry": "Eg", "kinetic_energy_and_motion": "Ta 100%"}, {"frequency_cm-1": 130, "symmetry": "T2g", "kinetic_energy_and_motion": "Ta 94%"}, {"frequency_cm-1": 155, "symmetry": "A1g", "kinetic_energy_and_motion": "Ta 100%"}, {"frequency_cm-1": 184, "symmetry": "T2g", "kinetic_energy_and_motion": "Ta 100%"}, {"frequency_cm-1": 336, "symmetry": "T2g", "kinetic_energy_and_motion": "Al 93%"}, {"frequency_cm-1": 336, "symmetry": "Eg", "kinetic_energy_and_motion": "Al 100%"}, {"frequency_cm-1": 339, "symmetry": "T2g", "kinetic_energy_and_motion": "Al 100%"}, {"frequency_cm-1": 362, "symmetry": "A1g", "kinetic_energy_and_motion": "Al 100%"}], "optical_modes_by_where_symmetry_allows_them": {"Raman": "2A1g + 2Eg + 5T2g", "infrared": "8T1u", "neither Raman nor infrared": "4A2u + 4Eu + 3T1g + 5T2u"}}, "ground_state": {"method": "r²SCAN", "program": "dft", "energy_above_hull_meV_per_atom": 49, "magnetic_order": "none"}, "notes_on_the_results": {"notes": ["In r²SCAN the crystal has no gap, so any laser would be in resonance.", "A separate calculation of its harmonic spectrum, by frozen waves, found no imaginary mode at its own wavevectors."]}, "run_times": {"this_property": ["r²SCAN DFPT Γ-point phonons with their ground state (28 atoms, 6×6×6 k-mesh): 37 min on 16 vCPUs (Intel Xeon)."]}}